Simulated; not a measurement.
{"formula": "NbRuRhPt", "space_group": "Pmmm", "property": "Mössbauer parameters", "of": {"nucleus": "99Ru"}, "method": {"name": "r²SCAN", "program": "dft", "known_error": "In our tests its isomer shifts missed 11 measured ones by 0.06 mm/s on average, of a range of 1.9."}, "notes": ["The parameters are for atoms at rest. Velocities are for the γ ray of 89.4 keV. The coupling is eQVzz, for the excited level's tabulated quadrupole moment Q of +231 mb (Stone, IAEA, INDC(NDS)-0833, 2021).", "The isomer shift is against Ru metal, from the density at the nucleus by a straight line that is fitted to the measured shifts of 11 sites. Four of those are complex ions, which we calculated in salts of our own choice. We haven't compared this nucleus's calculated couplings with measured ones.", "Spin–orbit coupling is left out, which can move the gradients at and beside Pt. In our tests it moved some heavy elements' by next to nothing, and Bi's in Bi₂Se₃ by over half."], "values": {"sites": {"Ru": {"isomer_shift_mm_per_s": -0.15, "quadrupole_coupling_mm_per_s": -0.27, "Vzz_1e21_V_per_m2": -3.5, "asymmetry": 0.03, "Vzz_axis": "along c"}}}, "structure": {"cell": {"a": 3.815, "b": 3.884, "c": 3.986}, "sites": [["Nb", "1a", 0, 0, 0], ["Ru", "1f", 0.5, 0.5, 0], ["Rh", "1d", 0.5, 0, 0.5], ["Pt", "1g", 0, 0.5, 0.5]], "relaxed_in": "r²SCAN", "starting_structure": "a calculated one from the Alexandria database"}, "ground_state": {"method": "r²SCAN", "program": "dft", "energy_above_hull_meV_per_atom": 0, "magnetic_order": "none"}, "notes_on_the_results": {"notes": ["By Löwdin's projections, Ru's d orbitals hold 7.32 electrons, and dxy + dx²−y² − (dxz + dyz)/2 − dz² is +0.05, with z along the axis of Vzz. These counts move charge from anions to cations, so they compare only between sites with like neighbours, and to about 0.03 electron. A positive imbalance makes Vzz more positive, but uneven p orbitals, which aren't counted, often outweigh it."]}, "run_times": {"this_property": ["r²SCAN single point with electric field gradients, 2 runs (4 atoms): 15 s (6,656 k-points) and 29 s (16,758 k-points) on 16 vCPUs (AMD EPYC).", "r²SCAN single point (4 atoms, 3,456 k-points): 37 s on 4 vCPUs (AMD EPYC).", "Together these used 14 vCPU-minutes."]}}